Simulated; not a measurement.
{"formula": "HfCu8Au3", "space_group": "R3m", "property": "Mössbauer parameters", "of": {"nucleus": "197Au"}, "method": {"name": "r²SCAN", "program": "dft", "known_error": "Those of linear gold(I) were 11 to 38% too small, and those of square-planar gold(III) up to 1.9 mm/s off, most of all where the measured one is near zero."}, "notes": ["Spin–orbit coupling is left out, which can move the gradients at and beside Hf and Au. In our tests it moved some heavy elements' by next to nothing, and Bi's in Bi₂Se₃ by over half."], "caution": "Some of these results are doubtful; see the notes after them.", "structure": {"cell": {"a": 4.852, "c": 24.042}, "sites": [["Hf", "3a", 0, 0, 0], ["Cu", "3a", 0, 0, 0.1857], ["Cu", "3a", 0, 0, 0.6861], ["Cu", "9b", 0.1673, 0.8327, 0.2687], ["Cu", "9b", 0.1665, 0.8335, 0.7697], ["Au", "3a", 0, 0, 0.3724], ["Au", "3a", 0, 0, 0.4969], ["Au", "3a", 0, 0, 0.8774]], "relaxed_in": "r²SCAN", "starting_structure": "a calculated one from the Alexandria database"}, "values": {"sites": {"Au1": {"isomer_shift_mm_per_s": null, "quadrupole_splitting_mm_per_s": 0.31, "Vzz_1e21_V_per_m2": 2.94, "asymmetry": 0, "Vzz_axis": "along c (towards a neighbouring Au)"}, "Au2": {"isomer_shift_mm_per_s": null, "quadrupole_splitting_mm_per_s": 0.14, "Vzz_1e21_V_per_m2": 1.31, "asymmetry": 0, "Vzz_axis": "along c (towards a neighbouring Au)"}, "Au3": {"isomer_shift_mm_per_s": null, "quadrupole_splitting_mm_per_s": 0.36, "Vzz_1e21_V_per_m2": 3.35, "asymmetry": 0, "Vzz_axis": "along c (towards a neighbouring Hf)"}}}, "ground_state": {"method": "r²SCAN", "program": "dft", "energy_above_hull_meV_per_atom": 57, "magnetic_order": "none"}, "notes_on_the_results": {"notes": ["The parameters are for atoms at rest. Velocities are for the γ ray of 77.3 keV. The splitting has the sign of eQVzz, for the ground level's tabulated quadrupole moment Q of +547 mb (Stone, IAEA, INDC(NDS)-0833, 2021). A site's number counts its element's sites in the structure's order.", "At Au1 the isomer shift comes out as +2.02 mm/s.", "At Au1, a coarser mesh of k-points changes the quadrupole splitting by 0.02 mm/s.", "At Au2 the isomer shift comes out as +0.42 mm/s.", "At Au2, a coarser mesh of k-points changes the quadrupole splitting by 0.01 mm/s.", "At Au3 the isomer shift comes out as +1.05 mm/s.", "At Au3, a coarser mesh of k-points changes the quadrupole splitting by 0.07 mm/s.", "By Löwdin's projections in the DFT code, Au1's d orbitals hold 9.65 electrons, and dxy + dx²−y² − (dxz + dyz)/2 − dz² is −0.05, with z along the axis of Vzz; Au2's d orbitals hold 9.77 electrons, and dxy + dx²−y² − (dxz + dyz)/2 − dz² is −0.02, with z along the axis of Vzz; Au3's d orbitals hold 9.72 electrons, and dxy + dx²−y² − (dxz + dyz)/2 − dz² is +0.04, with z along the axis of Vzz. These counts move charge from anions to cations, so they compare only between sites with like neighbours, and to about 0.03 electron. A positive imbalance makes Vzz more positive, but uneven p orbitals, which aren't counted, often outweigh it.", "The isomer shift is against a source in Pt, from the density at the nucleus by a straight line that is fitted to the measured shifts of 12 sites. It misses those by nearly a fifth of their range, so the shift isn't given as a value."]}, "run_times": {"this_property": ["r²SCAN single point with electric field gradients (12 atoms, 1,323 k-points): 2.9 min on 4 vCPUs (Intel Xeon).", "r²SCAN single point with electric field gradients on a coarser k-mesh as a check (12 atoms, 500 k-points): 74 s on 4 vCPUs (Intel Xeon).", "r²SCAN single point (12 atoms, 500 k-points): 94 s on 4 vCPUs (Intel Xeon).", "Together these used 23 vCPU-minutes."]}}